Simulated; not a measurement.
{"material": "P4/mmm NbRu(111) on P6/mmm YGa₂(10-11)", "family": "joints between two conductors", "design": {"substrate": "YGa2", "film": "NbRu", "fit": 1}, "method": "One abrupt interface between two stoichiometric slabs in vacuum, at 0 K, with the film strained to the substrate. Indices are on the axes of each space group's standard setting. Each crystal was relaxed beforehand in r²SCAN+rVV10 in VASP. The learned potential PET-MAD ranked its faces and endings, and with D3 chose the arrangement, and but for magnetic metals and some other magnets set the film's thinning and inner displacements and each slab's far face, which DFT holds as they are. r²SCAN+rVV10 in our DFT code (PAW, 480 eV, dipole correction) relaxed up to 6 Å on each side of the interface, and the same atoms of each slab alone, for up to three pairs of endings. The values are those of the pair with the highest work of separation less the cost of its two cuts, which is the potential's less what the bare slabs gain in DFT.", "check_against_measurements": {"summary": "The works were compared with published values for 30 pairs. The 6 pairs of solid elements, whose values rest on estimated surface energies, were 0.27 J/m² off (root mean square), but the 24 of a metal on a carbide, nitride or boride, mostly measured as liquid drops and then raised by 28% (the median by which the solid metals' calculated surface energies exceed their liquids' measured surface tensions), were 1.3 J/m² too high on average, and their differences hardly beat predicting none (1.15 against 1.26 J/m²). The work functions of 41 faces, nearly all of elements, were 0.31 eV off, and 0.11 eV too low on average. Works between other compounds, and the distance, are unchecked. About a fifth of the library was added after this comparison: most of its magnets, ordered alloys and semimetals, every crystal of over 24 atoms, and those with Pr, Nd or a noble gas.", "properties": {"work of separation": {"bar": "missed, with an error in a change of 1.18 J/m², against a bar of 0.45 and 1.44 for predicting no change", "least_change_taken_as_resolved": "1.45 J/m²"}, "contact potential": {"bar": "missed, with an error in a change of 0.41 eV, against a bar of 0.30 and 0.82 for predicting no change", "least_change_taken_as_resolved": "0.45 eV"}}}, "warnings": ["Nothing tests how far the two crystals would react in time, or whether this interface could be grown. Other faces, endings or oxygen contents can give very different values."], "caution": "Some of these results are doubtful; see the notes after them.", "substrate": {"formula": "YGa2", "space_group": "P6/mmm", "lattice_lengths_A": [4.164, 4.164, 4.111], "face": "(10-11)", "cells_in_the_ending": 1, "outer_planes_before_relaxing": "Ga, Y at 0.5 Å, Ga at 0.9 Å, Ga at 2.7 Å", "on_the_relaxed_bare_face": "each element's outermost atom lies at a depth of 0.0 Å for Ga and 0.4 Å for Y", "bare_work_function_eV": 4.16}, "film": {"formula": "NbRu", "space_group": "P4/mmm", "lattice_lengths_A": [3.039, 3.039, 3.399], "face": "(111)", "cells_in_the_ending": 1, "outer_planes_before_relaxing": "Ru, Nb at 0.9 Å, Ru at 1.8 Å, Nb at 2.7 Å", "on_the_relaxed_bare_face": "each element's outermost atom lies at a depth of 0.0 Å for Ru and 0.5 Å for Nb", "note": "The lattice lengths are the unstrained crystal's, and the bare levels the strained film's.", "bare_work_function_eV": 4.37}, "fit": "5 cells of NbRu(111) on 4 of YGa₂(10-11), with [11-2] along [1-10-1], in 91.1 Å² and 130 atoms; the film is strained by +3.3% and +2.0% in the plane and −3.5% along its normal", "values": {"work_of_separation_J_per_m2": 3.58, "shortest_distance_across_A": 2.42, "contact_potential_eV": 0.21}, "standard_errors": {}, "definitions": {"work_of_separation_J_per_m2": "The energy to part the interface into two relaxed slabs, with the film still strained.", "shortest_distance_across_A": "The shortest distance between an atom of the substrate and one of the film.", "contact_potential_eV": "The film's work function less the substrate's, on the bare faces that join."}, "search": ["the learned potential PET-MAD, with D3's dispersion, relaxed 32 placings of 2 pairs of endings, and has a work of separation of 3.61 J/m² for this one", "YGa₂ ends, before relaxing and in one cell of its face, in Ga, Y at 0.5 Å, Ga at 0.9 Å, Ga at 2.7 Å", "NbRu ends, before relaxing and in one cell of its face, in Ru, Nb at 0.9 Å, Ru at 1.8 Å, Nb at 2.7 Å"], "other_endings": ["in the same DFT with NbRu ending in Nb, Ru at 0.9 Å, Nb at 1.8 Å, Ru at 2.7 Å, which ranks 0.71 J/m² behind: contact potential −0.46 eV and work of separation 2.88 J/m², with a bare work function of 3.69 eV for NbRu and Ru–Ga nearest across (its joined cell's furthest atom, of Nb, moved 0.86 Å)"], "bonding": "shortest distance across 2.42 Å (Ru–Ga, the film's atom first); contacts within 1.17 times their covalent radii and 0.7 Å of both atoms' shortest: Ru–Ga 17.6 per nm² at 2.42–2.97 Å, Ru–Y 7.7 per nm² at 2.83–3.43 Å, Nb–Ga 12.1 per nm² at 2.86–3.28 Å, Nb–Y 4.4 per nm² at 3.06–3.19 Å", "structure": {"cell_A": [[6.246, 5.468, 0.0], [-4.164, 10.936, 0.0], [0.0, 0.0, 38.4]], "symbols": "Ga Y Ga Ga Y Ga Ga Y Ga Ga Y Ga Ga Y Ga Ga Y Ga Ga Y Ga Ga Y Ga Ga Y Ga Ga Y Ga Ga Y Ga Ga Y Ga Ga Y Ga Ga Y Ga Ga Y Ga Ga Y Ga Ga Y Ga Ga Y Ga Ga Y Ga Ga Y Ga Nb Ru Nb Ru Nb Ru Nb Ru Nb Ru Nb Ru Nb Ru Nb Ru Nb Ru Nb Ru Nb Ru Nb Ru Nb Ru Nb Ru Nb Ru Nb Ru Nb Ru Nb Ru Nb Ru Nb Ru Nb Ru Nb Ru Nb Ru Nb Ru Nb Ru Nb Ru Nb Ru Nb Ru Nb Ru Nb Ru Nb Ru Nb Ru Nb Ru Nb Ru Nb Ru", "substrate_atoms": 60, "positions_from_the_learned_potential_A": [[-0.01, 8.81, 7.07], [2.07, 6.79, 7.47], [2.07, 9.95, 7.72], [-0.0, 6.06, 9.65], [-0.0, 9.28, 10.16], [2.08, 6.91, 10.58], [2.08, 8.52, 12.37], [0.0, 6.18, 12.82], [0.0, 9.31, 13.27], [0.03, 10.86, 15.11], [2.09, 8.56, 15.64], [-0.0, 6.29, 15.92], [0.06, 7.43, 18.07], [3.83, 11.11, 18.46], [2.12, 7.81, 19.41], [2.07, 14.28, 7.07], [-2.09, 6.79, 7.47], [-2.09, 9.95, 7.72], [2.08, 11.53, 9.65], [2.08, 14.74, 10.16], [-2.09, 6.91, 10.58], [-2.08, 8.52, 12.37], [2.08, 11.65, 12.82], [2.08, 14.78, 13.27], [0.01, 0.04, 14.97], [-2.11, 8.53, 15.45], [2.02, 11.74, 16.11], [1.88, 13.5, 17.93], [-0.14, 10.97, 18.38], [-1.98, 8.78, 18.29], [2.07, 3.34, 7.07], [-0.01, 12.26, 7.47], [4.15, 4.48, 7.72], [-2.09, 11.53, 9.65], [2.08, 3.81, 10.16], [-0.0, 12.38, 10.58], [-0.0, 13.99, 12.37], [-2.08, 11.65, 12.82], [2.08, 3.84, 13.27], [2.1, 5.5, 15.0], [0.03, 14.08, 15.53], [-2.03, 11.78, 15.88], [2.17, 2.44, 17.76], [0.14, 0.15, 17.93], [4.54, 4.02, 19.44], [4.15, 8.81, 7.07], [-0.01, 1.32, 7.47], [-0.01, 4.48, 7.72], [4.16, 6.06, 9.65], [4.16, 9.28, 10.16], [-0.0, 1.44, 10.58], [-0.0, 3.05, 12.37], [4.16, 6.18, 12.82], [4.16, 9.31, 13.27], [4.12, 10.9, 15.14], [0.0, 3.13, 15.59], [4.19, 6.32, 15.97], [4.21, 7.97, 17.92], [2.19, 5.28, 17.96], [0.16, 3.13, 19.28], [1.48, 12.92, 31.33], [-2.64, 9.31, 30.56], [-2.23, 6.75, 29.97], [-0.14, 8.58, 28.9], [-2.69, 9.27, 28.02], [-2.25, 6.73, 27.22], [-0.27, 8.48, 26.25], [-2.84, 9.14, 25.37], [3.66, 11.91, 24.56], [-0.64, 8.16, 23.49], [-3.1, 8.88, 22.78], [3.6, 11.84, 21.87], [-0.62, 8.23, 20.73], [-3.31, 8.94, 20.31], [-3.1, 11.82, 31.33], [-0.98, 13.68, 30.56], [-0.57, 11.12, 29.97], [1.52, 12.96, 28.9], [-1.02, 13.64, 28.02], [-0.59, 11.11, 27.22], [1.4, 12.85, 26.25], [-1.18, 13.51, 25.37], [-0.93, 10.8, 24.56], [1.03, 12.51, 23.53], [-1.45, 13.24, 22.8], [-1.05, 10.7, 21.86], [1.09, 12.57, 20.86], [2.68, 2.37, 20.25], [2.73, 5.26, 31.33], [4.85, 7.12, 30.56], [1.1, 15.5, 29.97], [-3.06, 11.86, 28.9], [4.81, 7.08, 28.02], [1.08, 15.48, 27.22], [-3.18, 11.76, 26.25], [4.65, 6.95, 25.37], [0.75, 15.19, 24.61], [-3.57, 11.42, 23.52], [4.36, 6.71, 22.83], [4.73, 4.14, 22.01], [-3.53, 11.44, 20.93], [4.4, 6.65, 20.26], [4.4, 9.63, 31.33], [0.27, 6.02, 30.56], [0.68, 3.47, 29.97], [2.77, 5.3, 28.9], [0.23, 5.99, 28.02], [0.66, 3.45, 27.22], [2.65, 5.19, 26.25], [0.07, 5.86, 25.37], [0.32, 3.17, 24.59], [2.23, 4.85, 23.56], [-0.22, 5.66, 22.77], [0.21, 3.06, 21.95], [2.29, 4.91, 20.95], [-0.06, 5.62, 20.24], [-0.18, 8.54, 31.33], [1.94, 10.4, 30.56], [2.35, 7.84, 29.97], [4.44, 9.68, 28.9], [1.89, 10.36, 28.02], [2.33, 7.83, 27.22], [4.31, 9.57, 26.25], [1.74, 10.23, 25.37], [1.98, 7.55, 24.59], [3.94, 9.25, 23.53], [1.45, 10.01, 22.79], [1.87, 7.43, 21.97], [4.05, 9.27, 20.92], [1.57, 10.05, 20.38]], "relaxed_positions_A": [[-0.01, 8.81, 7.07], [2.07, 6.79, 7.47], [2.07, 9.95, 7.72], [-0.0, 6.06, 9.65], [-0.0, 9.28, 10.16], [2.08, 6.91, 10.58], [2.08, 8.52, 12.37], [0.0, 6.18, 12.82], [0.0, 9.31, 13.27], [0.05, 10.88, 15.09], [2.09, 8.54, 15.64], [-0.01, 6.27, 15.95], [0.06, 7.42, 18.11], [3.8, 11.12, 18.49], [2.13, 7.74, 19.46], [2.07, 14.28, 7.07], [-2.09, 6.79, 7.47], [-2.09, 9.95, 7.72], [2.08, 11.53, 9.65], [2.08, 14.74, 10.16], [-2.09, 6.91, 10.58], [-2.08, 8.52, 12.37], [2.08, 11.65, 12.82], [2.08, 14.78, 13.27], [0.0, 0.03, 14.99], [-2.11, 8.53, 15.48], [2.03, 11.74, 16.12], [1.87, 13.46, 17.96], [-0.18, 10.99, 18.41], [-1.99, 8.77, 18.31], [2.07, 3.34, 7.07], [-0.01, 12.26, 7.47], [4.15, 4.48, 7.72], [-2.09, 11.53, 9.65], [2.08, 3.81, 10.16], [-0.0, 12.38, 10.58], [0.0, 13.99, 12.37], [-2.08, 11.65, 12.82], [2.08, 3.84, 13.27], [2.1, 5.51, 15.0], [0.02, 14.07, 15.54], [-2.03, 11.71, 15.92], [2.13, 2.41, 17.76], [0.13, 0.11, 17.96], [4.5, 3.97, 19.42], [4.15, 8.81, 7.07], [-0.01, 1.32, 7.47], [-0.01, 4.48, 7.72], [4.16, 6.06, 9.65], [4.16, 9.28, 10.16], [-0.0, 1.44, 10.58], [0.0, 3.05, 12.37], [4.16, 6.18, 12.82], [4.16, 9.31, 13.27], [4.12, 10.9, 15.15], [0.01, 3.11, 15.56], [4.19, 6.3, 16.0], [4.23, 7.96, 17.94], [2.15, 5.24, 17.97], [0.16, 3.1, 19.34], [1.52, 12.9, 31.36], [-2.6, 9.29, 30.59], [-2.19, 6.73, 30.0], [-0.1, 8.56, 28.93], [-2.65, 9.25, 28.05], [-2.21, 6.72, 27.26], [-0.23, 8.46, 26.28], [-2.8, 9.12, 25.4], [3.68, 11.88, 24.56], [-0.62, 8.13, 23.53], [-3.09, 8.85, 22.84], [3.56, 11.78, 21.85], [-0.64, 8.19, 20.81], [-3.28, 8.9, 20.36], [-3.06, 11.8, 31.36], [-0.94, 13.66, 30.59], [-0.53, 11.1, 30.0], [1.56, 12.94, 28.93], [-0.98, 13.63, 28.05], [-0.55, 11.09, 27.26], [1.44, 12.83, 26.28], [-1.14, 13.49, 25.4], [-0.91, 10.79, 24.54], [1.05, 12.51, 23.55], [-1.44, 13.2, 22.86], [-1.07, 10.65, 21.86], [1.1, 12.53, 20.89], [2.67, 2.3, 20.29], [2.77, 5.24, 31.36], [4.89, 7.1, 30.59], [1.14, 15.48, 30.0], [-3.02, 11.84, 28.93], [4.85, 7.06, 28.05], [1.12, 15.46, 27.26], [-3.14, 11.74, 26.28], [4.69, 6.93, 25.4], [0.77, 15.16, 24.6], [-3.57, 11.38, 23.55], [4.36, 6.66, 22.86], [4.73, 4.1, 22.0], [-3.5, 11.42, 20.97], [4.4, 6.6, 20.29], [4.44, 9.62, 31.36], [0.31, 6.01, 30.59], [0.72, 3.45, 30.0], [2.81, 5.28, 28.93], [0.27, 5.97, 28.05], [0.7, 3.43, 27.26], [2.69, 5.18, 26.28], [0.11, 5.84, 25.4], [0.35, 3.13, 24.59], [2.25, 4.82, 23.6], [-0.22, 5.61, 22.83], [0.19, 3.01, 21.96], [2.31, 4.87, 21.01], [-0.05, 5.61, 20.29], [-0.14, 8.52, 31.36], [1.98, 10.38, 30.59], [2.39, 7.82, 30.0], [4.48, 9.66, 28.93], [1.93, 10.34, 28.05], [2.37, 7.81, 27.26], [4.35, 9.55, 26.28], [1.78, 10.21, 25.4], [2.0, 7.52, 24.6], [3.96, 9.21, 23.56], [1.46, 9.97, 22.84], [1.86, 7.38, 22.0], [4.05, 9.24, 20.96], [1.53, 9.99, 20.42]], "largest_force_eV_per_A": 0.068}, "notes_on_the_results": {"warnings": ["The crystals have begun to react or mix, and the values include that. These atoms have lost at least half of their shortest bonds to their own crystal, and are bonded to the other: 1 Ga of YGa₂ (from Ga to Ru)."]}, "run_times": ["structure search with the learned potential PET-MAD and D3 (130 atoms): 202 s on 16 vCPUs (AMD EPYC).", "r²SCAN+rVV10 relaxation of a slab in our DFT code, 5 runs (60 to 130 atoms): 73 to 525 s each on 16 vCPUs (AMD EPYC, Intel Xeon).", "r²SCAN+rVV10 single point of a slab in our DFT code, 2 runs (130 atoms): 144 to 150 s each on 60 vCPUs (AMD EPYC, Intel Xeon).", "r²SCAN+rVV10 single point of a slab in our DFT code, 3 runs (60 to 70 atoms): 73 to 89 s each on 16 vCPUs (AMD EPYC)."]}